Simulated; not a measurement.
{"formula": "YMn2B2", "space_group": "I4/mmm", "property": "magnetic ground state among collinear orders", "method": {"name": "r²SCAN", "program": "dft", "known_error": "On metals of V to Ni other than oxides and halides in our tests, it told rightly whether a magnet has a net moment or is an antiferromagnet in 82 of 96, made strong magnets' net moments 14% too large on average, and gave moments to 13 of 22 that have no magnetic order. Its competing phases and elements may have used any of our builds. Put on one zero, their energies agreed within 0.13 meV per atom in nine of ten, but about one magnetic run in fifty ended in another state."}, "notes": ["The moments are spins alone, and a site's is that within a sphere whose radius is about 0.4 of its atom's shortest bond.", "Plain r²SCAN's moments in the antiferromagnetic metals that we tested were about right where the measured ones are large, but 1 to 2 μB too high where those are about 2 μB or less. Plain r²SCAN also gives moments, small or large, to many metals that have no magnetic order."], "caution": "Some of these results are doubtful; see the notes after them.", "structure": {"cell": {"a": 3.623, "c": 9.487}, "sites": [["Y", "2a", 0, 0, 0], ["Mn", "4d", 0, 0.5, 0.25], ["B", "4e", 0, 0, 0.4016]], "relaxed_in": "r²SCAN", "starting_structure": "a calculated one from the Open Quantum Materials Database"}, "values": {"magnetic_order": "antiferromagnetic", "kind_of_order_is_decided_in_this_method": true, "net_moment_μB_per_formula_unit": 0.0, "site_moments_μB": {"Mn": [2.95, -2.95]}, "list_of_orders": [{"order": "the ground state's order (spins opposed in all of the Mn–Mn pairs at 2.56 Å and all at 4.74 Å)", "energy_meV_per_magnetic_atom": -286}, {"order": "spins opposed in all of the Mn–Mn pairs at 2.56 Å and none at 4.74 Å", "energy_meV_per_magnetic_atom": -117}, {"order": "spins opposed in none of the Mn–Mn pairs at 2.56 Å and all at 4.74 Å", "energy_meV_per_magnetic_atom": -44}, {"order": "spins opposed in half of the Mn–Mn pairs at 2.56 Å and none at 4.74 Å", "energy_meV_per_magnetic_atom": -32}, {"order": "parallel spins", "energy_meV_per_magnetic_atom": 0}]}, "ground_state": {"method": "r²SCAN", "program": "dft", "energy_above_hull_meV_per_atom": 51}, "notes_on_the_results": {"notes": ["By their coarse meshes of k-points, the list's energies can be several meV off.", "Spins are opposed in all of the Mn–Mn pairs at 2.56 Å and in none at 3.62 Å. The spins form alternating (101) layers, 1.7 Å apart.", "This is the lowest state found from 23 collinear starts. The list's distances and energies, per Mn, are from rougher runs with fewer k-points, on one structure close to the final one. With the two compared states relaxed and with the full k-points, this state lies 68 meV per Mn below parallel spins. The list leaves out further states, from +33 up."]}}